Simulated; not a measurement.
{"formula": "Y3InO6", "space_group": "R-3", "property": "point defect", "of": {"defect": "Zr on Y's site"}, "method": {"name": "DD-RSH-CAM supercell at one k-point, with the atoms held where r²SCAN left them after a search in PBEsol, and corrected for its size", "program": "VASP 6.6.1, with our DFT code for the band gap and the permittivities, and pydefect 0.10.1 for the correction", "known_error": "Seventeen donors' levels were 0.19 eV from measured ones on average, but the six deeper than 0.1 eV were 0.4 off and the worst 1.7."}, "notes": ["Charges from +1 to −1 were calculated, in a supercell of 60 atoms whose images lie 9.5 Å apart. There, at one mean-value k-point, away from Γ, VASP relaxed eleven defect structures with PBEsol, and then, with r²SCAN, the best at each charge that the defect held. A relaxation stops, often at its first step in the second functional, once it is predicted to gain under 4 meV more in the first or 8 meV in the second, and that gain is counted. One that runs out of steps may have up to 50 meV left. The size correction (after Kumagai and Oba) uses a static permittivity of 10.5 to 12.1 by axis.", "VASP then ran DD-RSH-CAM on four of the defect's structures and on the perfect cell, with the atoms held. Those are the states that were stable in r²SCAN or might become so, with any other spin that lay lowest in PBEsol but that neither of the two could hold, and the hybrid hasn't tested any other charge. The valence-band top is the perfect cell's highest level, moved by r²SCAN's step from its k-point to the true top, and the gap of 6.6 eV is DD-RSH-CAM's by our DFT code. DD-RSH-CAM's share of exact exchange falls from 100% at short range to 26% at long range, which is the inverse of the crystal's electronic permittivity, and is half way between at 0.3 Å.", "Where Zr has a partly filled d or f shell, its levels are less sure, since its structures and spins come from semilocal functionals, and a hybrid too can misplace such a shell.", "Only the nearest neighbours are listed, so longer bonds may be left out.", "In our tests on nine oxides of Zn, Cd or main-group metals, DD-RSH-CAM's gap was always wider than the measured one, by 0.7 eV on average. So this gap may be too wide, and levels may lie nearer one edge or both than is given.", "The remaining notes are on the crystal's structure and ground state.", "The gap in r²SCAN is typically 20 to 30% too narrow, by our tests."], "caution": "Some of these results are doubtful; see the notes after them.", "structure": {"cell": {"a": 9.52, "c": 11.063}, "sites": [["Y", "18f", 0.0407, 0.2665, 0.2065], ["In", "3a", 0, 0, 0], ["In", "3b", 0, 0, 0.5], ["O", "18f", 0.0267, 0.2136, 0.4028], ["O", "18f", 0.028, 0.1872, 0.8752]], "relaxed_in": "r²SCAN", "starting_structure": "a calculated one from the Alexandria database"}, "values": {"host_band_gap_eV": 6.58, "stable_charges": [1, -1], "transition_levels": [{"charges": "+1/-1", "above_valence_band_eV": 5.67, "below_conduction_band_eV": 0.91}]}, "ground_state": {"method": "r²SCAN", "program": "our DFT code", "energy_above_hull_meV_per_atom": 9, "magnetic_order": "none"}, "notes_on_the_results": {"notes": ["As the Fermi level rises through the gap, the defect's charge goes from +1 to −1. (+1/−1) lies 5.67 eV above the valence-band top and 0.91 eV below the conduction-band bottom. It takes more than one electron at once (negative U), and there the charge 0 lies 0.38 eV higher.", "Counting from the valence-band top, the study from r²SCAN's energies, in HSE06's gap of 5.2 eV, has (+1/0) at 4.55 eV; (0/−1) at 4.67 eV. That puts (+1/0) 0.65 eV and (0/−1) 0.53 eV below HSE06's conduction-band bottom. That study's energy at a charge of 0 isn't plain r²SCAN's, whose self-interaction tends to spread a carrier. The trapped electron's energy is taken from its orbital, as calculated in the same structure without that carrier. Not all of that study's levels are settled.", "At a charge of +1, it has 6 O at 2.05 to 2.21 Å, where Y had 6 O at 2.22 to 2.34 Å. At a charge of −1, it has 6 O at 1.99 to 2.20 Å, where Y had 6 O at 2.22 to 2.34 Å.", "With self-interaction taken out, the study in r²SCAN traps an electron 0.65 eV from the conduction-band bottom, at a charge of 0. Methods can differ by half an eV or more on such a carrier, even on one structure.", "The remaining notes are on the crystal's structure and ground state.", "Learned potentials relaxed some other structures of this formula and put them higher, and DFT didn't calculate them, so one may still be lower."]}, "run_times": {"this_property": ["Our DFT code, r²SCAN DFPT permittivity and Born charges with their ground state (20 atoms, 32 k-points, further k-points of its own for the field's response): 38 s on 4 vCPUs (Intel Xeon 6975P-C).", "Our DFT code, RPA@r²SCAN dielectric matrix at one q-point with its ground state (20 atoms, 4 k-points, 1,208 empty bands, 150 eV screening cutoff): 20 s on 16 vCPUs (AMD EPYC).", "Our DFT code, DD-RSH-CAM single point (20 atoms, 3×3×3 k-mesh): 29 s on 16 vCPUs (AMD EPYC).", "Our DFT code, DD-RSH-CAM's screened stand-in single point with band energies (20 atoms, 3×3×3 k-mesh, bands at 2 k-points): 50 s on 16 vCPUs (AMD EPYC).", "Our DFT code, r²SCAN single point (20 atoms, 32 k-points): 5 s on 4 vCPUs (AMD EPYC 9R45).", "Our DFT code, HSE06 single point with band energies (20 atoms, 3×3×3 k-mesh, bands at 2 k-points): 82 s on 16 vCPUs (AMD EPYC).", "Our DFT code, r²SCAN single point with band energies (20 atoms, 81 k-points, bands at 4 k-points): 15 s on 4 vCPUs (Intel Xeon Platinum 8259CL).", "Our DFT code, r²SCAN DFPT Γ-point phonons, permittivity and Born charges with their ground state (20 atoms, 32 k-points, further k-points of its own for the field's response): 24 s on 16 vCPUs (AMD EPYC).", "pydefect, finite-size charge corrections, 18 runs: 2 to 4 s each on 4 vCPUs (AMD EPYC), summing to 41 s.", "Its runs, timed or not, include those on the perfect crystal, and the semilocal search for the defect's structures."]}}